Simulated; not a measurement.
{"formula": "V2S3", "space_group": "P-1", "property": "a calculation that gave no result", "of": {"calculation": "a slab", "settings": {"faces": 3, "most_electrons": 2100, "hybrid_electrons": 1200, "states": true, "thickness": 12, "hybrid": false}, "face": "(0 3 1)"}, "method": {"name": "a slab, for the crystal as relaxed in r²SCAN", "program": "dft"}, "notes": ["The remaining notes are on the crystal's structure and ground state.", "Without a U, r²SCAN can turn an insulating sulfide or selenide with moments into a metal, as r²SCAN did GaV₄S₈ in our tests, though most such metals had no gap in HSE06 either.", "r²SCAN can give a metal moments that are too large, or that the real one lacks, and can choose the wrong order.", "r²SCAN's large moments on V made several metals' volumes over 5% too large in our tests."], "structure": {"cell": {"a": 5.798, "b": 5.912, "c": 6.598, "alpha": 64.79, "beta": 64.59, "gamma": 61.47}, "sites": [["V", "1a", 0, 0, 0], ["V", "1h", 0.5, 0.5, 0.5], ["V", "2i", 0.1763, 0.1893, 0.4833], ["S", "2i", 0.0875, 0.4107, 0.7523], ["S", "2i", 0.2372, 0.9107, 0.2653], ["S", "2i", 0.4064, 0.7589, 0.7469]], "relaxed_in": "r²SCAN", "starting_structure": "a calculated one from the Alexandria database"}, "ground_state": {"method": "r²SCAN", "program": "dft", "energy_above_hull_meV_per_atom": 19, "magnetic_order": "antiferromagnetic"}, "notes_on_the_results": {"notes": ["The slab of (0 3 1) gave no values. A run needed more time or memory than it was given.", "The remaining notes are on the crystal's structure and ground state.", "The crystal's relaxation began in space group P1 with 10 atoms in the primitive cell, and ended within 0.03 Å of the higher symmetry of space group P-1."]}, "run_times": {"this_calculation": ["The learned potential PET-OMat, first guess at the structure, which DFT may not use (20 atoms): 15 s on 4 vCPUs (AMD EPYC).", "The learned potential PET-OMat, screening and relaxations of candidate slabs, 7 runs: from 7 s (at most 96 atoms) to 9.0 min (at most 96 atoms, 14 faces) on 16 vCPUs, summing to 19 min.", "r²SCAN relaxation in a fixed cell (80 atoms, 21 k-points, spin-polarised, cell with vacuum, 10 steps): 20 min on 16 vCPUs (Intel Xeon).", "r²SCAN relaxation in a fixed cell (140 atoms, 12 k-points, spin-polarised, cell with vacuum, 6 steps): 15 min on 32 vCPUs (Intel Xeon).", "r²SCAN single point, 3 runs (spin-polarised): from 3.1 min (20 atoms, 800 k-points) to 9.2 min (80 atoms, 40 k-points, cell with vacuum) on 16 vCPUs (Intel Xeon), summing to 17 min.", "r²SCAN single point (140 atoms, 20 k-points, spin-polarised, cell with vacuum): 13 min on 32 vCPUs (Intel Xeon).", "r²SCAN single point with band energies (80 atoms, 40 k-points, bands at 22 k-points, spin-polarised, cell with vacuum): 15 min on 16 vCPUs (Intel Xeon).", "r²SCAN relaxation in a fixed cell, unfinished (140 atoms, 12 k-points, spin-polarised, cell with vacuum): 9.4 h on 32 vCPUs (Intel Xeon).", "Together these used 335 vCPU-hours."]}}